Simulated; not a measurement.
{"formula": "Ba2MgAl7", "space_group": "P-4m2", "property": "optical response and colour of a metal", "method": {"name": "r²SCAN", "program": "dft", "known_error": "In our tests on 21 metals, its reflectance near 633 nm missed the measured one by 4 percentage points in the median, but by 19 to 28 in copper, TiN and AuAl₂, and in an earlier test by 38 in VN."}, "notes": ["The spectrum is that of independent particles, without local fields or spin–orbit coupling. The free electrons' damping isn't calculated, but taken as 0.1 eV. The transitions between bands are smeared by 0.1 eV, and their lifetimes, which would smooth peaks and dips, are left out.", "A reflectance is a flat surface's at normal incidence, and the colour is that of its mirror reflection in daylight. They and ε are means over polarisations. The film is free-standing and has that mean ε, and the sunlight is AM1.5G. The sphere is far smaller than the wavelength, and a value for a range is a mean over photon energy.", "The lowest plasmon is taken as the first energy at which ε₁ rises through zero with an ε₂ under 2, or under 5 if that zero is sharp. The strongest peak of energy loss can lie far higher. Over 8 eV ε₁ often grazes zero, so the plasmon can be many eV wide, and another zero could have counted. Its energy hasn't been tested against measurement."], "structure": {"cell": {"a": 4.587, "c": 11.58}, "sites": [["Ba", "2g", 0, 0.5, 0.2571], ["Mg", "1a", 0, 0, 0], ["Al", "1b", 0.5, 0.5, 0], ["Al", "1c", 0.5, 0.5, 0.5], ["Al", "1d", 0, 0, 0.5], ["Al", "2g", 0, 0.5, 0.6291], ["Al", "2g", 0, 0.5, 0.8626]], "relaxed_in": "r²SCAN", "starting_structure": "a calculated one from the Alexandria database"}, "values": {"unscreened_plasma_energy_of_free_electrons_eV": 3.31, "least_unscreened_plasma_energy_over_polarisations_eV": 1.46, "polarisation_of_plasmon_and_onset": "across c", "lowest_plasmon_eV": 11.69, "interband_onset_eV": null, "reflectance_percent": {"450 nm": 62, "550 nm": 59, "633 nm": 60, "650 nm": 60}, "permittivity_at_633_nm": {"ε1": 1.6, "ε2": 32}, "interband_ε2": {"0.5 eV": 41, "0.75 eV": 37, "1 eV": 27, "1.25 eV": 20, "1.5 eV": 22, "2 eV": 31, "3 eV": 17, "5 eV": 3.9}, "colour_CIELAB": {"L*": 82, "a*": 1, "b*": -3, "C*": 3}, "sunlight_absorbed_by_an_opaque_piece_percent": 41, "daylight_through_a_10_nm_film_percent": 15, "width_of_hyperbolic_range_eV": 0.0, "absorption_of_a_small_sphere_in_water_um2_per_um3": {"400 to 700 nm": 11, "700 to 1350 nm": 4.7}, "mean_interband_ε2_from_800_to_2500_nm": 29}, "ground_state": {"method": "r²SCAN", "program": "dft", "energy_above_hull_meV_per_atom": 0, "magnetic_order": "none"}, "notes_on_the_results": {"notes": ["The free electrons' plasma energy is 3.31 eV (3.9 across c and 1.5 along c). The plasmon is given for light polarised across c, where the crystal conducts best. That polarisation's ε₁ first rises through zero at 1.17 eV, but with an ε₂ of 18 that is too damped to count as a plasmon. The lowest zero that is sharp, or has little loss, is the plasmon at 11.69 eV.", "Up to 8 eV, the mean ε₂ of the transitions between bands has a local peak of 34 at 1.9 eV. For light polarised across c, the ε₂ of the transitions between bands is already over 1 at 0.3 eV, the lowest energy that is looked at, so no onset is given. A clear window, in which it stays under 1 just above the plasmon, is looked for only where the plasmon lies under 5 eV.", "At 633 nm, depending on the polarisation, it reflects 62% across c and 56% along c, a contrast of 6 points.", "Between 0.5 and 5 eV, a small sphere of it in water absorbs with its most prominent peak at 1.24 eV, where its cross-section for each volume is 5.8 μm² per μm³ and ε is 2.9 + 17i for the polarisation that absorbs most. By 5 eV that cross-section has risen further, to 112. The sphere's plasmon needs ε₁ near −3.5 and a small ε₂.", "From 0.3 eV, the lowest energy that is looked at, to 1.17 eV, ε₁ is negative for one polarisation and positive for another, and that is the widest of several such stretches. But to count as hyperbolic it has to be larger in size than ε₂ in both, and no such range is 0.05 eV wide. Within that stretch it comes nearest at 0.30 eV, where ε is −130 + 111i across c and 49 + 54i along c."]}, "run_times": {"this_property": ["r²SCAN single point with independent-particle optics (10 atoms, 256 k-points, 78 empty bands): 11 min on 4 vCPUs (AMD EPYC)."]}}